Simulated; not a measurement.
{"series": "cyclo[CH(SiCl)CHCHCHCH]* → (Cp)* + SiCl* (Cp is cyclopentadienyl, C5H5), on the clean faces of conductors", "what_changes": "the face", "about": "These values are gathered from the members' own records, and the series may have further members that aren't given here. A pair of members is compared in the methods that have both. The methods disagree on it if two put it in opposite orders, each by more than any stated margin, and it's otherwise too close to tell if one is within that margin. Signs are counted likewise. A percentage is null where the mean size is within the margin. Agreement between methods doesn't show that they're right.", "quantities": [{"quantity": "the reaction's energy, in eV", "methods_and_checks": ["Plane-wave PAW DFT. rev-vdW-DF2 made the structures and vibrations, from starts that learned potentials proposed, and r²SCAN+rVV10, optB88-vdW and RPBE are single points on those structures. optB88-vdW is close kin to rev-vdW-DF2, so their agreement shows little, and RPBE has no dispersion, so it binds large fragments too weakly. A star marks what is adsorbed. Each fragment is alone in its cell on a clean face, where a film that grows is crowded and rough. Energies are electronic, with no zero-point energy unless they say so. Against 9 binding energies of H, O and small molecules on Ru, Rh and Ir, derived from measurements, the mean absolute error was 0.33 eV (29% of the mean size) in rev-vdW-DF2, 0.49 (43%) in r²SCAN+rVV10, 0.33 (29%) in optB88-vdW and 0.29 (25%) in RPBE. In rev-vdW-DF2, all of them were too strong. RPBE's error is mostly that of NH₃ and two alkanes, which it binds too weakly or not at all. In rev-vdW-DF2, 7 differences between them of over 0.2 eV (0.61 on average) were 25% off, and 100% had the right sign. So rev-vdW-DF2 missed our pass mark (0.2 eV and 25%, with differences under 50% off and 85% right in sign). Trends between faces are barely tested. No measured case had a halogen, a precursor or a large ligand, or was on Mo or a compound."], "members": [{"member": "C49-TiSi₂(021)", "rev-vdW-DF2": -0.06, "r²SCAN+rVV10": 0.05, "optB88-vdW": -0.01, "RPBE": -0.1}, {"member": "C54-TiSi₂(111)", "note": "(Cp)* moves an atom of the slab by 1.39 Å, so it doesn't simply lie on the face as that was cut.", "rev-vdW-DF2": -0.08, "r²SCAN+rVV10": -0.03, "optB88-vdW": -0.06, "RPBE": 0.01}, {"member": "C54-TiSi₂(131)", "rev-vdW-DF2": -0.97, "r²SCAN+rVV10": -1.09, "optB88-vdW": -1.04, "RPBE": -1.38}, {"member": "CoSi(100)", "rev-vdW-DF2": 0.26, "r²SCAN+rVV10": 0.34, "optB88-vdW": 0.22, "RPBE": 0.18}, {"member": "CoSi₂(110)", "rev-vdW-DF2": -0.34, "r²SCAN+rVV10": -0.48, "optB88-vdW": -0.24, "RPBE": -0.5}, {"member": "CoSi₂(111)", "rev-vdW-DF2": 0.01, "r²SCAN+rVV10": -0.32, "optB88-vdW": 0.23, "RPBE": -0.24}, {"member": "CsCl-type RuSi(110)", "rev-vdW-DF2": 0.47, "r²SCAN+rVV10": 0.48, "optB88-vdW": 0.47, "RPBE": 0.39}, {"member": "HfSi(210)", "rev-vdW-DF2": -0.3, "r²SCAN+rVV10": -0.17, "optB88-vdW": -0.31, "RPBE": -0.25}, {"member": "IrSi(011)", "rev-vdW-DF2": 0.4, "r²SCAN+rVV10": 0.49, "optB88-vdW": 0.29, "RPBE": -0.15}, {"member": "MnP-type RhSi(011)", "rev-vdW-DF2": 0.5, "r²SCAN+rVV10": 0.59, "optB88-vdW": 0.44, "RPBE": -0.03}, {"member": "Mo₃Si(110)", "rev-vdW-DF2": 0.14, "r²SCAN+rVV10": 0.12, "optB88-vdW": 0.07, "RPBE": -0.23}, {"member": "Mo₅Si₃(110)", "rev-vdW-DF2": 0.34, "r²SCAN+rVV10": 0.41, "optB88-vdW": 0.38, "RPBE": 0.43}, {"member": "NbSi₂(10-12)", "rev-vdW-DF2": -0.29, "r²SCAN+rVV10": -0.44, "optB88-vdW": -0.29, "RPBE": -0.53}, {"member": "NiSi(010)", "rev-vdW-DF2": -0.29, "r²SCAN+rVV10": -0.31, "optB88-vdW": -0.23, "RPBE": -0.43}, {"member": "NiSi(111)", "rev-vdW-DF2": -0.8, "r²SCAN+rVV10": -0.99, "optB88-vdW": -0.77, "RPBE": -0.9}, {"member": "NiSi₂(111)", "rev-vdW-DF2": 0.34, "r²SCAN+rVV10": 0.46, "optB88-vdW": 0.3, "RPBE": 0.14}, {"member": "PtSi(011)", "rev-vdW-DF2": 0.37, "r²SCAN+rVV10": 0.42, "optB88-vdW": 0.46, "RPBE": 0.27}, {"member": "ScSi(010)", "rev-vdW-DF2": -2.11, "r²SCAN+rVV10": -2.2, "optB88-vdW": -2.17, "RPBE": -1.98}, {"member": "TaSi₂(10-12)", "rev-vdW-DF2": -0.06, "r²SCAN+rVV10": -0.14, "optB88-vdW": -0.04, "RPBE": -0.3}, {"member": "TiSi(210)", "rev-vdW-DF2": -0.24, "r²SCAN+rVV10": -0.08, "optB88-vdW": -0.22, "RPBE": -0.16}, {"member": "Ti₅Si₃(0001)", "note": "cyclo[CH(SiCl)CHCHCHCH]* has no spin in r²SCAN+rVV10, which would make the slab a stronger magnet. Its energy includes rev-vdW-DF2's change with spin less the clean slab's, of -0.04 eV. cyclo[CH(SiCl)CHCHCHCH]* had the program's warning on its electronic state: changed order, unconfirmed state. (Cp)* has no spin in r²SCAN+rVV10, which would make the slab a stronger magnet. Its energy includes rev-vdW-DF2's change with spin less the clean slab's, of -0.02 eV. (Cp)* had the program's warning on its electronic state: unconfirmed state. SiCl* has no spin in r²SCAN+rVV10, which would make the slab a stronger magnet. Its energy includes rev-vdW-DF2's change with spin less the clean slab's, of -0.01 eV. SiCl* had the program's warning on its electronic state: unconfirmed state.", "rev-vdW-DF2": -0.98, "r²SCAN+rVV10": -0.88, "optB88-vdW": -1.07, "RPBE": -1.01}, {"member": "ZrSi₂(021)", "rev-vdW-DF2": -0.58, "r²SCAN+rVV10": -0.57, "optB88-vdW": -0.56, "RPBE": -0.69}, {"member": "hexagonal MoSi₂(10-11)", "rev-vdW-DF2": 0.35, "r²SCAN+rVV10": 0.38, "optB88-vdW": 0.42, "RPBE": 0.17}, {"member": "tetragonal MoSi₂(110)", "rev-vdW-DF2": 0.27, "r²SCAN+rVV10": 0.21, "optB88-vdW": 0.26, "RPBE": 0.14}, {"member": "tetragonal MoSi₂(112)", "note": "cyclo[CH(SiCl)CHCHCHCH]* moves an atom of the slab by 0.77 Å, so it doesn't simply lie on the face as that was cut. (Cp)* moves an atom of the slab by 1.29 Å, so it doesn't simply lie on the face as that was cut. SiCl* moves distant atoms of the slab by up to 0.44 Å, so its energy may include a change of the face itself.", "rev-vdW-DF2": 0.42, "r²SCAN+rVV10": 0.35, "optB88-vdW": 0.46, "RPBE": 0.14}, {"member": "δ-Ni₂Si(100)", "rev-vdW-DF2": 0.19, "r²SCAN+rVV10": 0.38, "optB88-vdW": 0.14, "RPBE": -0.05}], "agreement": {"margin": 0.05, "all methods but RPBE": {"on_each_member's_sign": {"agree": 22, "disagree": 1, "too_close_to_tell": 3}, "on_each_pair's_order": {"agree": 262, "disagree": 19, "too_close_to_tell": 44}}, "all methods": {"on_each_member's_sign": {"agree": 18, "disagree": 3, "too_close_to_tell": 5}, "on_each_pair's_order": {"agree": 241, "disagree": 38, "too_close_to_tell": 46}}, "r²SCAN+rVV10 against rev-vdW-DF2": {"on_each_member's_sign": {"agree": 23, "disagree": 0, "too_close_to_tell": 3}, "on_each_pair's_order": {"agree": 275, "disagree": 10, "too_close_to_tell": 40}, "mean_difference": 0.000769, "mean_absolute_difference_as_percent_of_the_mean_size": 22.9, "mean_absolute_difference_in_changes_between_members_as_percent_of_their_mean_size": 22.2}, "optB88-vdW against rev-vdW-DF2": {"on_each_member's_sign": {"agree": 23, "disagree": 0, "too_close_to_tell": 3}, "on_each_pair's_order": {"agree": 284, "disagree": 3, "too_close_to_tell": 38}, "mean_difference": 0.00654, "mean_absolute_difference_as_percent_of_the_mean_size": 12.5, "mean_absolute_difference_in_changes_between_members_as_percent_of_their_mean_size": 12.5}, "RPBE against rev-vdW-DF2": {"on_each_member's_sign": {"agree": 20, "disagree": 2, "too_close_to_tell": 4}, "on_each_pair's_order": {"agree": 259, "disagree": 22, "too_close_to_tell": 44}, "mean_difference": -0.155, "mean_absolute_difference_as_percent_of_the_mean_size": 43.9, "mean_absolute_difference_in_changes_between_members_as_percent_of_their_mean_size": 32.7}}}, {"quantity": "the barrier, as the rise from the reactants to the highest of them, the top and the products, in eV", "methods_and_checks": ["Plane-wave PAW DFT. rev-vdW-DF2 made the structures and vibrations, from starts that learned potentials proposed, and r²SCAN+rVV10, optB88-vdW and RPBE are single points on those structures. optB88-vdW is close kin to rev-vdW-DF2, so their agreement shows little, and RPBE has no dispersion, so it binds large fragments too weakly. A star marks what is adsorbed. Each fragment is alone in its cell on a clean face, where a film that grows is crowded and rough. Energies are electronic, with no zero-point energy unless they say so. Against 15 barriers of small molecules on Ru, Rh, Ir and NiAl, derived from measurements (three are those of functionals that match molecular beams, one of them RPBE), the mean absolute error was 0.41 eV (46% of the mean size) in rev-vdW-DF2, 0.50 (55%) in r²SCAN+rVV10, 0.35 (39%) in optB88-vdW and 0.16 (18%) in RPBE. On average rev-vdW-DF2 put the 7 from the gas 0.56 eV (77%) too low, the 5 splittings on the surface 0.29 eV (31%) too low and the 3 recombinations 0.28 eV (22%) too high. In rev-vdW-DF2, 29 differences between them of over 0.2 eV (0.87 on average) were 58% off, and 86% had the right sign. So rev-vdW-DF2 missed our pass mark (0.2 eV and 25%, with differences under 50% off and 85% right in sign). RPBE met it. Trends between faces are barely tested. No measured case had a halogen, a precursor or a large ligand, or was on Mo or a silicide."], "members": [{"member": "C49-TiSi₂(021)", "rev-vdW-DF2": 0.65, "r²SCAN+rVV10": 0.77, "optB88-vdW": 0.64, "RPBE": 0.61}, {"member": "C54-TiSi₂(111)", "note": "(Cp)* moves an atom of the slab by 1.39 Å, so it doesn't simply lie on the face as that was cut.", "r²SCAN+rVV10": 0.83, "optB88-vdW": 0.77, "RPBE": 0.68}, {"member": "C54-TiSi₂(131)", "rev-vdW-DF2": 0.75, "r²SCAN+rVV10": 0.8, "optB88-vdW": 0.72, "RPBE": 0.37}, {"member": "CoSi(100)", "rev-vdW-DF2": 0.75, "r²SCAN+rVV10": 0.79, "optB88-vdW": 0.74, "RPBE": 0.65}, {"member": "CoSi₂(110)", "rev-vdW-DF2": 0.75, "r²SCAN+rVV10": 0.82, "optB88-vdW": 0.75, "RPBE": 0.66}, {"member": "CoSi₂(111)", "rev-vdW-DF2": 0.89, "r²SCAN+rVV10": 0.81, "optB88-vdW": 1.0, "RPBE": 0.88}, {"member": "CsCl-type RuSi(110)", "rev-vdW-DF2": 0.74, "r²SCAN+rVV10": 0.75, "RPBE": 0.73}, {"member": "HfSi(210)", "note": "On a rigid slab the saddle has no imaginary mode, so its lowest one is left out of the rates.", "rev-vdW-DF2": 0.59, "r²SCAN+rVV10": 0.68, "optB88-vdW": 0.63, "RPBE": 0.71}, {"member": "IrSi(011)", "rev-vdW-DF2": 0.79, "r²SCAN+rVV10": 0.9, "optB88-vdW": 0.7, "RPBE": 0.59}, {"member": "MnP-type RhSi(011)", "rev-vdW-DF2": 0.69, "optB88-vdW": 0.74, "RPBE": 0.51}, {"member": "Mo₃Si(110)", "note": "The Si–C distance is already 2.45 Å in the minimum before this saddle, which is past what counts as a bond. ", "rev-vdW-DF2": 0.73, "r²SCAN+rVV10": 0.81, "optB88-vdW": 0.62, "RPBE": 0.47}, {"member": "Mo₅Si₃(110)", "r²SCAN+rVV10": 0.92, "RPBE": 0.87}, {"member": "NbSi₂(10-12)", "rev-vdW-DF2": 0.52, "r²SCAN+rVV10": 0.54, "optB88-vdW": 0.49, "RPBE": 0.37}, {"member": "NiSi(010)", "rev-vdW-DF2": 0.65, "r²SCAN+rVV10": 0.79, "optB88-vdW": 0.66, "RPBE": 0.58}, {"member": "NiSi(111)", "note": "On a rigid slab the saddle has no imaginary mode, so its lowest one is left out of the rates.", "rev-vdW-DF2": 0.61, "r²SCAN+rVV10": 0.65, "optB88-vdW": 0.56, "RPBE": 0.49}, {"member": "NiSi₂(111)", "rev-vdW-DF2": 0.72, "r²SCAN+rVV10": 0.86, "optB88-vdW": 0.7, "RPBE": 0.59}, {"member": "PtSi(011)", "rev-vdW-DF2": 0.73, "r²SCAN+rVV10": 0.87, "optB88-vdW": 0.73, "RPBE": 0.64}, {"member": "ScSi(010)", "note": "On the lowest proposed path DFT couldn't converge this step's saddle, so the barrier is only an estimate, which may be too high or too low. ", "rev-vdW-DF2": 0.21, "r²SCAN+rVV10": 0.31, "optB88-vdW": 0.15, "RPBE": 0.58}, {"member": "TaSi₂(10-12)", "rev-vdW-DF2": 0.7, "r²SCAN+rVV10": 0.8, "optB88-vdW": 0.7, "RPBE": 0.61}, {"member": "TiSi(210)", "note": "On a rigid slab the saddle has no imaginary mode, so its lowest one is left out of the rates.", "rev-vdW-DF2": 0.36, "r²SCAN+rVV10": 0.52, "optB88-vdW": 0.47, "RPBE": 0.63}, {"member": "Ti₅Si₃(0001)", "note": "On the lowest proposed path DFT couldn't converge this step's saddle, so the barrier is only an estimate, which may be too high or too low. cyclo[CH(SiCl)CHCHCHCH]* has no spin in r²SCAN+rVV10, which would make the slab a stronger magnet. Its energy includes rev-vdW-DF2's change with spin less the clean slab's, of -0.04 eV. cyclo[CH(SiCl)CHCHCHCH]* had the program's warning on its electronic state: changed order, unconfirmed state. (Cp)* has no spin in r²SCAN+rVV10, which would make the slab a stronger magnet. Its energy includes rev-vdW-DF2's change with spin less the clean slab's, of -0.02 eV. (Cp)* had the program's warning on its electronic state: unconfirmed state. SiCl* has no spin in r²SCAN+rVV10, which would make the slab a stronger magnet. Its energy includes rev-vdW-DF2's change with spin less the clean slab's, of -0.01 eV. SiCl* had the program's warning on its electronic state: unconfirmed state. The top has no spin in r²SCAN+rVV10, which would make the slab a stronger magnet. Its energy includes rev-vdW-DF2's change with spin less the clean slab's, of -0.03 eV. The top had the program's warning on its electronic state: unconfirmed state.", "rev-vdW-DF2": 0.03, "r²SCAN+rVV10": 0.16, "optB88-vdW": 0.0, "RPBE": 0.01}, {"member": "ZrSi₂(021)", "rev-vdW-DF2": 0.28, "r²SCAN+rVV10": 0.38, "optB88-vdW": 0.25, "RPBE": 0.26}, {"member": "hexagonal MoSi₂(10-11)", "rev-vdW-DF2": 0.94, "r²SCAN+rVV10": 0.97, "optB88-vdW": 1.01, "RPBE": 0.81}, {"member": "tetragonal MoSi₂(110)", "rev-vdW-DF2": 0.85, "r²SCAN+rVV10": 0.92, "optB88-vdW": 0.79, "RPBE": 0.69}, {"member": "tetragonal MoSi₂(112)", "note": "cyclo[CH(SiCl)CHCHCHCH]* moves an atom of the slab by 0.77 Å, so it doesn't simply lie on the face as that was cut. (Cp)* moves an atom of the slab by 1.29 Å, so it doesn't simply lie on the face as that was cut. SiCl* moves distant atoms of the slab by up to 0.44 Å, so its energy may include a change of the face itself. The minimum just after the top lies 0.23 eV below the products apart, so the way back from there is that much higher.", "rev-vdW-DF2": 0.84, "r²SCAN+rVV10": 0.92, "optB88-vdW": 0.86, "RPBE": 0.75}, {"member": "δ-Ni₂Si(100)", "note": "The Si–C distance is already 2.43 Å in the minimum before this saddle, which is past what counts as a bond.", "rev-vdW-DF2": 0.65, "r²SCAN+rVV10": 0.67, "optB88-vdW": 0.58, "RPBE": 0.61}]}]}